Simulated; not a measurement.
{"formula": "KF", "space_group": "Fm-3m", "property": "an insulator's quasiparticle gap, with spin–orbit coupling", "method": {"name": "G₀W₀ with spin–orbit coupling, starting from the crystal as relaxed in r²SCAN", "program": "dft", "run_in": "G₀W₀ from r²SCAN", "as_run": ["G₀W₀ from r²SCAN, by the DFT code, on the structure that r²SCAN relaxed in the DFT code, with the screening's full dependence on frequency and without phonons."], "in_general": "One step of many-body perturbation theory corrects the band edges, usually r²SCAN's. With elements beyond Ni, each then moves as spin–orbit coupling moves it in r²SCAN. Excitons and phonons are left out. On 23 heavy-atom crystals it missed measured gaps by 0.2 eV on average and 0.9 at worst, mostly too wide. Beyond those, CsF's was 0.8 too narrow. Copper's filled d levels make gaps about 1 eV too narrow, probably partly because our basis is incomplete. The DFT code calculates the quasiparticle levels, and r²SCAN's with and without the coupling. Our own scripts extrapolate the first in plane waves and k-points, interpolate them onto the crystal's denser bands, and add the coupling's effect.", "caveats": ["Leaving out phonons usually makes such a gap too wide, but G₀W₀ itself can fall short here, and the two errors then partly cancel: against measured gaps with the phonons' narrowing removed, G₀W₀ from r²SCAN was 0.3 eV too narrow in MgO and 0.9 in LiF.", "No parameter was fitted to measurement, but r²SCAN is G₀W₀'s usual start here because it came nearest to measured gaps in tests, which may have included this crystal."]}, "notes": ["G₀W₀ from r²SCAN, by the DFT code, on the structure that r²SCAN relaxed in the DFT code, with the screening's full dependence on frequency and without phonons.", "Leaving out phonons usually makes such a gap too wide, but G₀W₀ itself can fall short here, and the two errors then partly cancel: against measured gaps with the phonons' narrowing removed, G₀W₀ from r²SCAN was 0.3 eV too narrow in MgO and 0.9 in LiF."], "values": {"band_gap_by_G₀W₀_in_eV": 10.66, "least_direct_gap_by_G₀W₀_in_eV": 10.66, "excess_of_the_least_direct_gap_over_the_band_gap_by_G₀W₀_in_eV": 0}, "structure": {"cell": {"a": 5.318}, "sites": [["K", "4a", 0, 0, 0], ["F", "4b", 0.5, 0.5, 0.5]], "relaxed_in": "r²SCAN", "starting_structure": "a measured one from the Crystallography Open Database"}, "notes_on_the_results": {"notes": ["Band gap by G₀W₀: 10.66 eV, direct, at Γ. Other k-points, in another valley or along a flat band, lie so near an edge in energy that whether the gap is direct is too close to tell. Taken at face value, the valence band is 0.01 eV lower at a point near k = (0.18, 0.18, 0) than at Γ. Here k is in the reciprocal axes of the conventional cell. No atom is heavy enough for spin–orbit coupling to matter, so it wasn't calculated.", "In r²SCAN, G₀W₀'s two edge states lie 6.91 eV apart. With bare exact exchange in place of r²SCAN's exchange and correlation they would lie 17.9 eV apart, so screening takes back 7.3 eV. The quasiparticles' weights Z are 0.80 at the top and 0.90 at the bottom.", "Convergence: 128 k-points, with the screening and the empty bands cut off at 100 eV, give an unconverged 9.95 eV. Extrapolating the mesh, from 64 and 128 points, changes that by −0.02 eV. Extrapolating the basis, by runs with harder PAW files and cutoffs of up to 600 eV on a coarser mesh, changes it by +0.73 eV. The numerical error is about ±0.10 eV, mostly from the basis."], "on_the_method": {"caveats": ["The numerical error is about ±0.10 eV, mostly from the basis."], "uncertainty_of_the_calculation": {"band gap": "0.1 eV"}}}, "run_times": {"this_calculation": ["G₀W₀@r²SCAN quasiparticle energies with their ground state, 6 runs (2 atoms): from 2 s (2×2×2 k-mesh, 93 bands, 100 eV screening cutoff) to 93 s (2×2×2 k-mesh, 1,263 bands, 600 eV screening cutoff) on 4 vCPUs (Intel Xeon), summing to 2.2 min.", "r²SCAN single point with band energies (2 atoms, 6×6×6 k-mesh, bands at 9 k-points): 1 s on 4 vCPUs (Intel Xeon).", "Together these used 8.7 vCPU-minutes."]}}